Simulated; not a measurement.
{"formula": "C24H10F10Hg", "space_group": "P-1", "property": "Bader charges", "method": {"name": "r²SCAN+rVV10, with Bader's analysis of the density", "program": "our DFT code", "known_error": "In our tests on over 100 crystals, our DFT code's and VASP's mean charges of an element differed by 0.01 e in the median, and by about 0.3 e at most, in perchlorates, where our DFT code's match a calculation with all the electrons."}, "notes": ["Sites are numbered by element in the order of the structure's list, and are given only where an element's atoms differ by 0.05 e or more.", "A Bader charge is not an oxidation state: in a salt it's usually smaller, and in an alloy it also counts how the atoms share the space.", "Our own script averages the atoms' charges, and gives any maximum of the density on a bond between two like atoms of a non-metal or metalloid to those atoms.", "The values leave out spin–orbit coupling.", "The remaining notes are on the crystal's structure and ground state.", "In a crystal of molecules, the gap in r²SCAN+rVV10 was typically 35 to 45% narrower than by G₀W₀ in our tests."], "values": {"mean_charges_e": {"Hg": 0.67, "C": 0.23, "H": 0.06, "F": -0.68}, "charges_of_unlike_sites_e": {"C1": 0.56, "C2": -0.04, "C3": -0.02, "C4": 0.65, "C5": -0.06, "C6": -0.05, "C7": -0.04, "C8": -0.05, "C9": 0.64, "C10": -0.04, "C11": 0.57, "C12": 0.62}, "mean_basin_volumes_Å3": {"Hg": 28.0, "C": 9.6, "H": 6.2, "F": 15.1}}, "structure": {"cell": {"a": 6.04, "b": 7.669, "c": 10.748, "alpha": 90.86, "beta": 99.52, "gamma": 99.73}, "sites": [["Hg", "1a", 0, 0, 0], ["C", "2i", 0.0252, 0.2062, 0.7644], ["C", "2i", 0.042, 0.7023, 0.7548], ["C", "2i", 0.0393, 0.4622, 0.0611], ["C", "2i", 0.0476, 0.7302, 0.3525], ["C", "2i", 0.1152, 0.6368, 0.8714], ["C", "2i", 0.1202, 0.9001, 0.1704], ["C", "2i", 0.188, 0.3271, 0.2979], ["C", "2i", 0.2709, 0.4884, 0.1153], ["C", "2i", 0.2762, 0.774, 0.4059], ["C", "2i", 0.3442, 0.4222, 0.2318], ["C", "2i", 0.3467, 0.9406, 0.2261], ["C", "2i", 0.4272, 0.8805, 0.343], ["H", "2i", 0.1659, 0.7769, 0.7049], ["H", "2i", 0.2443, 0.2766, 0.389], ["H", "2i", 0.296, 0.6623, 0.9086], ["H", "2i", 0.3976, 0.5647, 0.0682], ["H", "2i", 0.5244, 0.4473, 0.2714], ["F", "2i", 0.0967, 0.3725, 0.5869], ["F", "2i", 0.2472, 0.2529, 0.8152], ["F", "2i", 0.3518, 0.7123, 0.5172], ["F", "2i", 0.353, 0.0774, 0.6037], ["F", "2i", 0.4971, 0.042, 0.1663]], "relaxed_in": "r²SCAN+rVV10", "starting_structure": "a measured one from the Crystallography Open Database"}, "ground_state": {"method": "r²SCAN+rVV10", "program": "our DFT code", "energy_above_hull_meV_per_atom": 359, "magnetic_order": "none"}, "notes_on_the_results": {"notes": ["The basins leave out 3% of the cell, where the density is under 0.001 electrons per bohr³.", "The remaining notes are on the crystal's structure and ground state.", "Its volume ends 9% smaller than in the measured structure from which it began. The calculation leaves out thermal and zero-point expansion."]}, "run_times": {"this_property": ["Our DFT code, r²SCAN+rVV10 single point with Bader charges (45 atoms, 90 k-points): 25 s on 16 vCPUs (AMD EPYC)."]}}